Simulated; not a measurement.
{"formula": "C10H17BN4O5", "space_group": "P2_1", "property": "Bader charges", "method": {"name": "r²SCAN+rVV10, with Bader's analysis of the density", "program": "our DFT code", "known_error": "In our tests on over 100 crystals, our DFT code's and VASP's mean charges of an element differed by 0.01 e in the median, and by about 0.3 e at most, in perchlorates, where our DFT code's match a calculation with all the electrons."}, "notes": ["Sites are numbered by element in the order of the structure's list, and are given only where an element's atoms differ by 0.05 e or more.", "A Bader charge is not an oxidation state: in a salt it's usually smaller, and in an alloy it also counts how the atoms share the space.", "Our own script averages the atoms' charges, and gives any maximum of the density on a bond between two like atoms of a non-metal or metalloid to those atoms.", "The remaining notes are on the crystal's structure and ground state.", "In a crystal of molecules, the gap in r²SCAN+rVV10 was typically 35 to 45% narrower than by G₀W₀ in our tests."], "values": {"mean_charges_e": {"C": 0.65, "H": 0.18, "B": 2.0, "O": -1.2, "N": -1.37}, "charges_of_unlike_sites_e": {"C1": 0.43, "C2": 0.5, "C3": 1.13, "C4": 0.05, "C5": 1.93, "C6": 0.58, "C7": 0.47, "C8": 0.84, "C9": 0.56, "C10": -0.02, "H1": -0.6, "H2": 0.16, "H3": 0.06, "H4": 0.61, "H5": 0.05, "H6": 0.04, "H7": -0.58, "H8": 0.63, "H9": 0.53, "H10": 0.14, "H11": 0.04, "H12": 0.05, "H13": 0.09, "H14": 0.51, "H15": 0.64, "H16": 0.63, "H17": 0.05, "O1": -1.18, "O2": -1.11, "O3": -1.26, "O4": -1.25, "O5": -1.22, "N1": -1.45, "N2": -1.3, "N3": -1.32, "N4": -1.42}, "mean_basin_volumes_Å3": {"C": 8.0, "H": 5.2, "B": 2.6, "O": 16.1, "N": 15.4}}, "structure": {"cell": {"a": 6.805, "b": 7.914, "c": 11.763, "beta": 93.96}, "sites": [["C", "2a", 0.0547, 0, 0.3873], ["C", "2a", 0.1086, 0.4194, 0.9574], ["C", "2a", 0.1524, 0.0135, 0.5862], ["C", "2a", 0.1998, 0.0209, 0.4705], ["C", "2a", 0.1881, 0.484, 0.4761], ["C", "2a", 0.2195, 0.6386, 0.2313], ["C", "2a", 0.2633, 0.4433, 0.8731], ["C", "2a", 0.2936, 0.4403, 0.6776], ["C", "2a", 0.3048, 0.6249, 0.8392], ["C", "2a", 0.3981, 0.5981, 0.7257], ["H", "2a", 0.0302, 0.9539, 0.801], ["H", "2a", 0.0801, 0.9992, 0.2976], ["H", "2a", 0.0869, 0.2849, 0.9739], ["H", "2a", 0.1552, 0.9172, 0.1223], ["H", "2a", 0.1643, 0.4779, 0.0374], ["H", "2a", 0.1655, 0.6946, 0.8272], ["H", "2a", 0.2202, 0.3542, 0.2627], ["H", "2a", 0.2352, 0.0253, 0.968], ["H", "2a", 0.2702, 0.0365, 0.7527], ["H", "2a", 0.3509, 0.0397, 0.4514], ["H", "2a", 0.3851, 0.7053, 0.6676], ["H", "2a", 0.4014, 0.3863, 0.9083], ["H", "2a", 0.3935, 0.3537, 0.6383], ["H", "2a", 0.4349, 0.0303, 0.645], ["H", "2a", 0.4071, 0.8268, 0.9212], ["H", "2a", 0.4433, 0.0976, 0.9599], ["H", "2a", 0.446, 0.0702, 0.2551], ["B", "2a", 0.1096, 0.4732, 0.2656], ["O", "2a", 0.0742, 0.9988, 0.0772], ["O", "2a", 0.2036, 0.3611, 0.7674], ["O", "2a", 0.344, 0.0287, 0.917], ["O", "2a", 0.3626, 0.48, 0.4564], ["O", "2a", 0.4304, 0.7032, 0.9238], ["N", "2a", 0.0396, 0.4935, 0.3899], ["N", "2a", 0.1345, 0.4765, 0.5873], ["N", "2a", 0.294, 0.0253, 0.6684], ["N", "2a", 0.2983, 0.7601, 0.2035]], "relaxed_in": "r²SCAN+rVV10", "starting_structure": "a measured one from the Crystallography Open Database"}, "ground_state": {"method": "r²SCAN+rVV10", "program": "our DFT code", "energy_above_hull_meV_per_atom": 252, "magnetic_order": "none"}, "notes_on_the_results": {"notes": ["The remaining notes are on the crystal's structure and ground state.", "Its volume ends 6% smaller than in the measured structure from which it began. The calculation leaves out thermal and zero-point expansion."]}, "run_times": {"this_property": ["Our DFT code, r²SCAN+rVV10 single point with Bader charges (74 atoms, 72 k-points): 39 s on 16 vCPUs (AMD EPYC)."]}}